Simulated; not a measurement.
{"formula": "Ta3Rh", "space_group": "P4/mmm", "property": "relaxed structure and formation energy", "method": {"name": "r²SCAN", "program": "dft", "known_error": "On alloys and other crystals with few anions or none in our tests, it missed measured formation enthalpies by 0.05 eV per atom and volumes by 1.5% on average. Its competing phases and elements may have used any of our builds. Put on one zero, their energies agreed within 0.13 meV per atom in nine of ten, but about one magnetic run in fifty ended in another state."}, "notes": ["A learned potential took the relaxation's first steps, and DFT finished it. No distortion of lower symmetry was looked for, except any that an order of spins or orbitals brings, so the crystal may be unstable against one.", "The values with spin–orbit coupling rest on a further run, with no atom moved. All the others leave it out.", "The hull is built from a list of measured and predicted phases of these elements, in the same method. Most of those were relaxed by a learned potential and then loosely by DFT, which in a few left the potential's cell as it was.", "In our tests the cohesive energies of 22 transition metals missed by 0.4 eV per atom on average, and a compound carries its elements' errors in proportion.", "The states at the Fermi level are averaged over about 0.1 eV.", "A label such as Ta1 counts that element's sites, in the structure's order.", "The formation energy is relative to bcc Ta and fcc Rh."], "structure": {"cell": {"a": 3.245, "c": 6.416}, "sites": [["Ta", "1a", 0, 0, 0], ["Ta", "2h", 0.5, 0.5, 0.2545], ["Rh", "1b", 0, 0, 0.5]], "relaxed_in": "r²SCAN", "before_relaxation": {"source": "a calculated one from the Alexandria database", "space_group": "P4/mmm", "cell": {"a": 3.266, "c": 6.454}, "sites": [["Ta", "1a", 0, 0, 0], ["Ta", "2h", 0.5, 0.5, 0.2531], ["Rh", "1b", 0, 0, 0.5]]}}, "values": {"formation_energy_eV_per_atom": -0.289, "energy_above_hull_meV_per_atom": 75, "cohesive_energy_eV_per_atom": 7.62, "band_gap_eV": 0.0, "states_at_fermi_level_per_eV_per_atom": 0.73, "unenhanced_sommerfeld_coefficient_mJ_per_K2_per_mol_of_atoms": 1.73, "density_g_per_cm3": 15.87, "volume_Å3_per_atom": 16.89, "magnetic_order": "none", "formation_energy_with_spin_orbit_eV_per_atom": -0.295, "band_gap_with_spin_orbit_eV": 0.0, "states_at_fermi_level_with_spin_orbit_per_eV_per_atom": 0.75, "dimensions_of_bonding": 3, "is_polar": false, "nearest_neighbours_Å": {"Ta–Rh": 2.78, "Ta–Ta": 2.82}, "neighbours": {"Ta1": "12 Ta (8 at 2.82 and 4 at 3.25 Å) and 2 Rh at 3.21 Å", "Ta2": "4 Rh at 2.78 Å and 10 Ta at 2.82 to 3.27 Å", "Rh": "10 Ta (8 at 2.78 and 2 at 3.21 Å) and 4 Rh at 3.25 Å"}, "lowest_mixture_of_other_formulas": [{"formula": "Ta5Rh", "space_group": "C2/m", "share_of_atoms": 0.833, "formation_energy_eV_per_atom": -0.247, "structure_is_from": "Alexandria"}, {"formula": "TaRh2", "space_group": "I4_1/amd", "share_of_atoms": 0.167, "formation_energy_eV_per_atom": -0.633, "structure_is_from": "our own calculations"}], "energy_above_that_mixture_meV_per_atom": 22}, "measured": ["Measured on Ta3Rh (A15, Pm-3n): band gap 0 eV (a metal, no gap)."], "notes_on_the_results": {"notes": ["The crystal lies 75 meV per atom above another structure of this formula, one built by analogy with a form of Nb₃Rh, in space group Pm-3n. That structure has a formation energy of −0.364 eV per atom and 16.9 Å³ per atom, and is listed with 8 atoms in its primitive cell. On its own mesh of k-points, that structure's gap is zero in r²SCAN.", "No lower state came from starting with parallel or opposed spins."]}, "run_times": {"relaxation_and_ground_state": ["The learned potential PET-MAD, first guess at the structure, which DFT may not use (4 atoms): 17 s on 4 vCPUs (AMD EPYC).", "r²SCAN single point, 10 runs: from 5 s (4 atoms, 486 k-points, light settings) to 24 s (8 atoms, 256 k-points, spin-polarised, light settings) on 4 vCPUs (Intel Xeon), summing to 2.1 min.", "r²SCAN relaxation (4 atoms, 512 k-points, 6 steps): 12 s on 4 vCPUs (Intel Xeon).", "r²SCAN relaxation (4 atoms, 3,150 k-points, 4 steps): 12 s on 16 vCPUs (Intel Xeon).", "r²SCAN single point with band energies (4 atoms, 648 k-points, bands at 277 k-points): 11 s on 4 vCPUs (Intel Xeon).", "r²SCAN single point with density of states (4 atoms, 1,944 k-points): 19 s on 4 vCPUs (Intel Xeon).", "r²SCAN+SOC single point with density of states (4 atoms, 1,944 k-points): 9 s on 16 vCPUs (AMD EPYC).", "Together these used 18 vCPU-minutes."]}}